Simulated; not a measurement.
{"formula": "Rb3Sc2InS6", "space_group": "C2/m", "property": "band gap", "method": {"name": "HSE06, without phonons or spin–orbit coupling, but for the values that name the coupling", "program": "dft", "known_error": "In our tests on 150 semiconductors to which it gave 1 to 4 eV, HSE06 missed the measured gap by 0.3 eV on average, and was up to about 1 eV too narrow in ionic ones."}, "notes": ["HSE06's band edges were sought on its k-mesh, at points where the ground state's bands lie at or near their edges, and where its own levels pointed to a narrower gap. So a place that symmetry doesn't fix is usually taken from those bands, and is only rough.", "Coordinates of k are in the reciprocal axes of the conventional cell."], "structure": {"cell": {"a": 6.686, "b": 11.58, "c": 7.88, "beta": 106.42}, "sites": [["Rb", "2a", 0, 0, 0], ["Rb", "4g", 0, 0.3346, 0], ["Sc", "4h", 0, 0.1668, 0.5], ["In", "2d", 0, 0.5, 0.5], ["S", "4i", 0.2241, 0, 0.6855], ["S", "8j", 0.231, 0.3311, 0.6861]], "relaxed_in": "r²SCAN+rVV10", "starting_structure": "a calculated one from the Alexandria database"}, "values": {"band_gap_eV": 2.81, "gap_type": "indirect", "valence_top_at": "Γ", "conduction_bottom_at": "near k = (0.67, 0, −0.07)", "least_direct_gap_eV": 3.1, "least_direct_gap_at": "near k = (0.28, 1, 0.24)", "band_gap_with_spin_orbit_eV": 2.78}, "ground_state": {"method": "r²SCAN+rVV10", "program": "dft", "energy_above_hull_meV_per_atom": 35, "band_gap_eV": 2.14, "magnetic_order": "none"}, "notes_on_the_results": {"notes": ["The gap with spin–orbit coupling is HSE06's, less the 0.03 eV that the coupling takes from the gap in r²SCAN on this structure."]}, "run_times": {"this_property": ["HSE06 single point with band energies (12 atoms, 36 k-points, bands at 6 k-points): 18 s on 16 vCPUs (Intel Xeon).", "r²SCAN single point (12 atoms, 32 k-points): 6 s on 4 vCPUs (AMD EPYC).", "r²SCAN single point (12 atoms, 180 k-points): 8 s on 16 vCPUs (Intel Xeon).", "r²SCAN single point with band energies (12 atoms, 32 k-points, bands at 77 k-points): 8 s on 16 vCPUs (Intel Xeon).", "r²SCAN single point with band energies, 3 runs (12 atoms, 32 k-points): from 7 s (bands at 10 k-points) to 22 s (bands at 47 k-points) on 4 vCPUs, summing to 45 s.", "r²SCAN+SOC single point with band energies (12 atoms, 32 k-points, with a search for the band edges over many further k-points): 8 s on 16 vCPUs (AMD EPYC).", "Together these used 15 vCPU-minutes.", "Of these, the runs added for a study of the band edges with spin–orbit coupling (methods run: r²SCAN, r²SCAN+SOC) used 9.8 vCPU-minutes.", "A calculation may also rest on runs that weren't added for it."]}}